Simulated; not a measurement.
{"formula": "AuSn2", "space_group": "Pbca", "property": "Mössbauer parameters", "of": {"nucleus": "119Sn"}, "method": {"name": "r²SCAN", "program": "dft", "known_error": "In our tests its isomer shifts missed 27 measured ones by 0.12 mm/s on average, and its splittings were typically a quarter off, and too large for tin(II)."}, "notes": ["The parameters are for atoms at rest. Velocities are for the γ ray of 23.87 keV. The splitting has the sign of eQVzz, for the excited level's tabulated quadrupole moment Q of −132 mb (Stone, IAEA, INDC(NDS)-0833, 2021). A site's number counts its element's sites in the structure's order.", "The isomer shift is against CaSnO₃ or SnO₂, from the density at the nucleus by a straight line that is fitted to the measured shifts of 27 sites. How well it ranks similar crystals hasn't been tested.", "Spin–orbit coupling is left out, which can move the gradients at and beside Au and Sn. In our tests it moved some heavy elements' by next to nothing, and Bi's in Bi₂Se₃ by over half.", "Where the asymmetry is near 1, the signs and Vzz's axis say little.", "The remaining notes are on the crystal's structure and ground state.", "r²SCAN puts grey tin, the reference for Sn, about 0.1 eV per atom too far below white tin, the metal (against the real difference in Mehl et al., arXiv:2010.07168). So a metal's formation energy can be about 0.1 eV too high for each Sn atom, as our fit to measured intermetallics also finds, with a wide scatter. That changes its energy above the hull only where elemental Sn is a competing phase."], "structure": {"cell": {"a": 6.95, "b": 7.071, "c": 12.044}, "sites": [["Au", "8c", 0.0105, 0.118, 0.1188], ["Sn", "8c", 0.1282, 0.0179, 0.6732], ["Sn", "8c", 0.1452, 0.2592, 0.412]], "relaxed_in": "r²SCAN", "starting_structure": "a measured one from the Crystallography Open Database"}, "values": {"sites": {"Sn1": {"isomer_shift_mm_per_s": 2.33, "quadrupole_splitting_mm_per_s": -0.75, "Vzz_1e21_V_per_m2": 8.0, "asymmetry": 0.92, "Vzz_axis": "at 87° to its shortest bond (to Au)"}, "Sn2": {"isomer_shift_mm_per_s": 2.37, "quadrupole_splitting_mm_per_s": -1.25, "Vzz_1e21_V_per_m2": 14.8, "asymmetry": 0.37, "Vzz_axis": "at 88° to its shortest bond (to Au)"}}, "mean_isomer_shift_mm_per_s": 2.35}, "ground_state": {"method": "r²SCAN", "program": "dft", "energy_above_hull_meV_per_atom": 8, "magnetic_order": "none"}, "notes_on_the_results": {"notes": ["By Löwdin's projections, Sn1's valence shell holds 1.61 s and 2.58 p electrons, of which the p orbital along the axis of Vzz holds 0.81 electrons, and the two across it 0.88 each on average; Sn2's valence shell holds 1.62 s and 2.58 p electrons, of which the p orbital along the axis of Vzz holds 0.75 electrons, and the two across it 0.91 each on average. These counts move charge from anions to cations, so they compare only between sites with like neighbours, and to about 0.03 electron. In our tests an imbalance of under 0.2 electron followed the gradient poorly. In a few test crystals an s electron was worth about +3.6 mm/s of shift, and a p electron −0.4."]}, "run_times": {"this_property": ["r²SCAN single point with electric field gradients, 2 runs (24 atoms): 23 s (150 k-points) and 41 s (336 k-points) on 16 vCPUs (AMD EPYC).", "r²SCAN single point (24 atoms, 150 k-points): 37 s on 16 vCPUs (AMD EPYC).", "Together these used 27 vCPU-minutes."]}}